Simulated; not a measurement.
{"material": "amorphous SiO₂/largely crystalline HfO₂ with an oxide layer of 50% La and 50% Zr", "family": "dipole layers between amorphous silica and largely crystalline hafnia", "design": {"dopant": "Zr", "codopant": "La", "share": 50}, "added_cations_1e14_per_cm2": {"La": 3.63, "Zr": 3.63}, "method": "Learned potentials made this structure. NEP89 quenched the two films, and PET-MAD relaxed them, and then, with every mass set to 25 u, melted the middle of the stack at 5000 K, held it at 3200 K for 4.5 ps, cooled it to 1400 K in 9 ps and then to 100 K, and relaxed it. r²SCAN at 500 eV (PAW, Γ point, dipole correction) then relaxed it for up to 12 steps, towards 0.12 eV/Å. Atoms tagged 0 stayed where the potentials put them, and those tagged 2 moved as one body. The undoped stacks' and crystalline oxides' values were calculated beforehand in the DFT code, with the same PAW files. A threshold shift is the vacuum step of a blank, which is the same stack with a layer of HfO₂, less this stack's.", "check_against_measurements": "This method missed its check: for six elements, differences between mean shifts were 0.32 V off, where 0.25 was allowed and predicting no change gives 0.44. That supports a large change's direction, and not its size. The other quantities are unchecked. No measured shift was compared for Zr.", "limits": "There is no silicon channel, gate metal or fixed charge, and the layer was put at the interface by hand. The potentials have no explicit long-range electrostatics. PET-MAD's energies favour large dipoles more than r²SCAN's do, so it probably exaggerates differences between layers. The slab's free faces can set its gap. The melt's height is fixed by an assumed volume for each oxide, which the added thickness mostly repeats.", "note": "This is one small glass. Its step scatters from glass to glass by 0.6 to 1.2 V, depending on the layer, so only the mean of many is a prediction. A state's shares are as the DFT code divides it among the atoms, and another division would give other shares.", "zero_of_the_shifts": "The blank only adds HfO₂ to HfO₂, which should shift nothing, yet its vacuum step lies 0.26 ± 0.05 V from that of the stack with no layer, for an unknown cause. So the zero of these shifts is unsure by about that much, and those from the blank were mostly more negative than the measured ones.", "threshold_shift_of_all_cells_V": {"mean": -0.437, "standard_error": 0.067, "cells": 128, "mean_from_the_stack_with_no_layer": -0.173}, "r2SCAN": {"vacuum_step_hafnia_less_silica_eV": -0.651, "slab_gap_eV": 4.412, "highest_filled_state_shares": {"O": 0.95, "Si": 0.0, "Hf": 0.04, "La": 0.0, "Zr": 0.0}, "lowest_empty_state_shares": {"O": 0.49, "Si": 0.07, "Hf": 0.13, "La": 0.26, "Zr": 0.04}, "threshold_shift_V": -0.893, "largest_force_left_eV_per_angstrom": 0.077, "dopants": {"La": {"effective_coordination_number": 5.44, "oxygen_bond_angstrom": 2.426, "share_of_its_oxygens_on_Si": 0.48, "share_of_its_oxygens_on_Hf": 0.48}, "Zr": {"effective_coordination_number": 5.09, "oxygen_bond_angstrom": 2.047, "share_of_its_oxygens_on_Si": 0.33, "share_of_its_oxygens_on_Hf": 0.62}}, "Si_O_Si_bridges": 41, "oxygens_on_one_Si": 14, "O_O_bonds": 0}, "structure_from_the_learned_potentials": {"cell_angstrom": [10.5, 10.5, 29.0], "elements": "O Si Si Si O O O Si O O O O O O O Si O O Si Si O O Si O O Si O O Si O Si O Si O Si O O O Si O O O O O Si Si O O O Si O O O O Si O O Si O O O O O Si O Si O Si Si Si O O O O O Hf O Hf O O Hf Hf Hf Hf Hf O O O Hf O O O O Hf O Hf O O O O O O O O O O O O O Hf O Hf Hf O Hf Hf O O O O Hf Hf O O O Hf O O Hf O Hf Hf Hf O O O Hf O O O O Hf O O O La Zr O O O Zr O O La La O Zr O O O O O Zr O La O", "tags": "1110101001101010110001001000111010000111111011110110101010000101001110101111211111112121212222212212122212221221222111112111222111222211221221211111111111111111111111", "positions_angstrom": [[1.205, 7.955, 13.107], [6.558, 9.867, 10.109], [1.899, 7.992, 11.68], [6.634, 8.382, 7.293], [2.84, 1.658, 14.271], [3.826, 2.789, 8.608], [7.207, 0.848, 10.126], [9.465, 2.589, 8.061], [0.504, 2.255, 7.597], [0.522, 4.623, 12.504], [1.092, 8.191, 10.288], [0.215, 10.23, 7.554], [7.099, 9.051, 11.4], [9.564, 5.928, 5.873], [4.951, 9.981, 10.244], [0.152, 10.073, 5.919], [3.626, 1.572, 11.081], [7.357, 3.443, 10.734], [8.408, 1.641, 5.624], [4.251, 2.934, 7.068], [5.741, 6.997, 7.295], [8.334, 5.13, 19.812], [5.97, 5.375, 7.216], [7.142, 5.053, 6.152], [9.11, 7.688, 10.536], [5.689, 0.572, 5.886], [8.088, 7.968, 6.75], [10.138, 7.206, 8.184], [9.333, 0.579, 13.135], [2.475, 6.378, 11.528], [6.345, 4.661, 10.306], [8.391, 1.663, 7.259], [2.856, 2.446, 9.91], [6.766, 9.087, 8.735], [2.854, 0.858, 5.932], [1.548, 0.157, 5.26], [4.211, 0.313, 5.216], [1.64, 1.346, 9.66], [10.408, 7.184, 9.753], [4.914, 6.627, 16.498], [4.992, 4.24, 11.156], [8.658, 1.723, 12.175], [2.221, 3.794, 10.596], [4.683, 4.481, 6.769], [1.296, 1.887, 14.771], [8.577, 8.494, 11.831], [6.431, 6.302, 14.379], [9.37, 2.25, 9.633], [3.076, 2.492, 6.007], [10.408, 4.515, 14.03], [0.386, 5.676, 10.137], [6.43, 4.784, 8.652], [4.631, 8.19, 14.36], [9.149, 4.119, 7.664], [8.145, 2.051, 10.678], [2.651, 0.53, 7.542], [3.019, 9.201, 11.712], [9.586, 7.378, 6.65], [9.504, 0.503, 5.225], [8.792, 3.213, 5.225], [6.974, 1.133, 5.035], [8.386, 1.645, 16.456], [6.045, 9.573, 6.38], [4.025, 10.495, 11.444], [5.433, 1.809, 6.923], [8.686, 4.574, 6.17], [9.546, 9.784, 12.15], [5.691, 7.432, 15.33], [1.421, 5.069, 11.223], [1.196, 0.878, 8.176], [4.748, 0.265, 12.852], [10.424, 8.464, 5.753], [8.429, 2.634, 20.337], [8.464, 7.54, 13.094], [9.817, 10.443, 17.895], [8.389, 6.799, 14.916], [10.212, 1.282, 22.15], [6.694, 3.876, 19.917], [2.107, 9.444, 15.374], [5.202, 5.177, 19.681], [7.715, 3.504, 16.05], [10.296, 4.039, 19.837], [10.15, 9.27, 19.781], [6.762, 9.207, 19.791], [6.712, 5.061, 23.538], [1.54, 2.675, 20.208], [4.964, 9.013, 23.902], [4.95, 2.699, 20.242], [4.964, 7.645, 22.432], [8.901, 4.005, 14.395], [3.208, 3.81, 21.952], [6.712, 6.528, 22.144], [10.216, 3.81, 21.955], [10.212, 5.059, 23.541], [3.21, 1.281, 22.147], [8.352, 10.049, 16.24], [4.959, 3.763, 23.903], [1.465, 9.009, 23.904], [3.16, 8.014, 18.424], [10.211, 6.529, 22.148], [4.967, 7.926, 20.324], [1.464, 3.762, 23.915], [1.461, 0.952, 23.965], [8.462, 0.956, 23.964], [7.117, 10.375, 17.918], [8.459, 6.207, 23.962], [6.719, 3.808, 21.955], [4.963, 0.954, 23.957], [7.019, 2.991, 18.108], [4.963, 2.395, 22.431], [6.72, 9.058, 21.949], [3.215, 3.972, 19.775], [1.462, 7.644, 22.429], [1.461, 6.206, 23.962], [8.463, 7.646, 22.43], [1.474, 6.658, 18.628], [8.44, 10.443, 20.1], [1.41, 7.944, 20.287], [10.23, 7.855, 18.301], [3.201, 5.455, 18.284], [10.212, 10.306, 23.535], [3.169, 9.457, 19.801], [1.532, 5.194, 20.115], [3.017, 2.895, 18.019], [3.214, 6.53, 22.148], [6.715, 10.309, 23.534], [10.214, 9.058, 21.948], [10.163, 2.615, 18.425], [8.524, 1.416, 18.625], [8.053, 5.582, 16.663], [1.462, 2.397, 22.438], [8.464, 2.399, 22.436], [3.211, 10.306, 23.534], [8.467, 3.764, 23.913], [6.77, 7.597, 18.428], [9.557, 8.385, 15.67], [3.211, 5.058, 23.539], [6.716, 1.28, 22.144], [0.231, 1.192, 13.732], [4.964, 6.206, 23.965], [8.466, 9.012, 23.905], [8.632, 6.57, 18.48], [3.212, 9.058, 21.947], [3.052, 0.204, 18.166], [8.525, 7.861, 20.26], [3.152, 4.776, 16.001], [4.828, 6.832, 18.584], [10.339, 6.03, 14.62], [3.918, 4.801, 13.833], [10.353, 5.373, 18.291], [0.968, 7.899, 15.134], [7.031, 8.313, 15.743], [5.076, 10.34, 19.732], [4.844, 2.85, 13.197], [5.018, 1.317, 17.858], [8.37, 0.124, 14.332], [3.808, 10.136, 14.629], [1.767, 6.606, 16.42], [5.984, 3.238, 15.302], [1.28, 10.482, 19.865], [1.141, 1.475, 16.296], [1.034, 3.561, 14.774], [1.451, 1.423, 18.291], [5.051, 0.271, 15.856], [4.977, 6.412, 12.4], [6.651, 6.097, 10.952]]}, "structure_after_r2SCAN": {"cell_angstrom": [10.5, 10.5, 29.0], "elements": "O Si Si Si O O O Si O O O O O O O Si O O Si Si O O Si O O Si O O Si O Si O Si O Si O O O Si O O O O O Si Si O O O Si O O O O Si O O Si O O O O O Si O Si O Si Si Si O O O O O Hf O Hf O O Hf Hf Hf Hf Hf O O O Hf O O O O Hf O Hf O O O O O O O O O O O O O Hf O Hf Hf O Hf Hf O O O O Hf Hf O O O Hf O O Hf O Hf Hf Hf O O O Hf O O O O Hf O O O La Zr O O O Zr O O La La O Zr O O O O O Zr O La O", "tags": "1110101001101010110001001000111010000111111011110110101010000101001110101111211111112121212222212212122212221221222111112111222111222211221221211111111111111111111111", "positions_angstrom": [[1.245, 7.976, 13.048], [6.588, 9.905, 10.091], [1.93, 8.01, 11.626], [6.634, 8.382, 7.293], [2.975, 1.694, 14.174], [3.826, 2.789, 8.608], [7.221, 0.893, 10.094], [9.465, 2.589, 8.061], [0.504, 2.255, 7.597], [0.58, 4.613, 12.433], [1.119, 8.209, 10.239], [0.215, 10.23, 7.554], [7.157, 9.116, 11.384], [9.564, 5.928, 5.873], [4.98, 10.014, 10.194], [0.152, 10.073, 5.919], [3.632, 1.579, 11.053], [7.397, 3.467, 10.745], [8.408, 1.641, 5.624], [4.251, 2.934, 7.068], [5.741, 6.997, 7.295], [8.539, 5.178, 19.65], [5.97, 5.375, 7.216], [7.142, 5.053, 6.152], [9.117, 7.722, 10.469], [5.689, 0.572, 5.886], [8.088, 7.968, 6.75], [10.138, 7.206, 8.184], [9.477, 0.599, 13.024], [2.505, 6.398, 11.459], [6.385, 4.673, 10.294], [8.391, 1.663, 7.259], [2.853, 2.449, 9.895], [6.766, 9.087, 8.735], [2.854, 0.858, 5.932], [1.548, 0.157, 5.26], [4.211, 0.313, 5.216], [1.637, 1.342, 9.659], [10.429, 7.2, 9.738], [5.066, 6.635, 16.349], [5.023, 4.242, 11.097], [8.706, 1.752, 12.155], [2.244, 3.815, 10.536], [4.683, 4.481, 6.769], [1.421, 1.91, 14.647], [8.654, 8.565, 11.762], [6.545, 6.331, 14.226], [9.398, 2.26, 9.628], [3.076, 2.492, 6.007], [10.505, 4.522, 13.961], [0.401, 5.691, 10.102], [6.43, 4.784, 8.652], [4.728, 8.208, 14.228], [9.149, 4.119, 7.664], [8.177, 2.073, 10.671], [2.651, 0.53, 7.542], [3.054, 9.216, 11.646], [9.586, 7.378, 6.65], [9.504, 0.503, 5.225], [8.792, 3.213, 5.225], [6.974, 1.133, 5.035], [8.507, 1.664, 16.297], [6.045, 9.573, 6.38], [4.051, 10.51, 11.393], [5.433, 1.809, 6.923], [8.686, 4.574, 6.17], [9.66, 9.849, 11.978], [5.811, 7.459, 15.18], [1.458, 5.09, 11.165], [1.196, 0.878, 8.176], [4.833, 0.266, 12.767], [10.424, 8.464, 5.753], [8.639, 2.684, 20.168], [8.625, 7.617, 13.026], [9.924, 10.416, 17.714], [8.497, 6.801, 14.801], [10.424, 1.335, 21.981], [6.904, 3.939, 19.77], [2.208, 9.447, 15.274], [5.432, 5.237, 19.524], [7.809, 3.525, 15.946], [10.488, 4.064, 19.67], [10.344, 9.308, 19.614], [6.952, 9.258, 19.631], [6.924, 5.114, 23.369], [1.758, 2.714, 20.037], [5.175, 9.066, 23.734], [5.154, 2.755, 20.07], [5.175, 7.698, 22.263], [8.992, 4.016, 14.284], [3.42, 3.864, 21.783], [6.924, 6.582, 21.975], [10.427, 3.863, 21.786], [10.423, 5.112, 23.372], [3.422, 1.334, 21.978], [8.472, 10.042, 16.136], [5.171, 3.817, 23.734], [1.676, 9.063, 23.735], [3.367, 8.046, 18.253], [10.423, 6.582, 21.979], [5.169, 7.972, 20.154], [1.676, 3.816, 23.746], [1.673, 1.005, 23.796], [8.674, 1.009, 23.795], [7.258, 10.422, 17.806], [8.67, 6.261, 23.793], [6.931, 3.861, 21.786], [5.175, 1.007, 23.788], [7.202, 3.028, 17.969], [5.174, 2.448, 22.262], [6.931, 9.111, 21.78], [3.421, 4.008, 19.627], [1.673, 7.697, 22.26], [1.673, 6.259, 23.793], [8.674, 7.7, 22.261], [1.683, 6.683, 18.494], [8.641, 10.493, 19.952], [1.635, 7.999, 20.126], [10.466, 7.874, 18.151], [3.417, 5.488, 18.164], [10.424, 10.36, 23.366], [3.36, 9.488, 19.632], [1.726, 5.228, 19.97], [3.215, 2.938, 17.843], [3.426, 6.583, 21.979], [6.926, 10.363, 23.365], [10.426, 9.112, 21.779], [10.364, 2.619, 18.27], [8.714, 1.45, 18.466], [8.19, 5.58, 16.55], [1.673, 2.45, 22.27], [8.676, 2.452, 22.268], [3.423, 10.359, 23.365], [8.679, 3.817, 23.744], [6.982, 7.646, 18.266], [9.645, 8.339, 15.636], [3.423, 5.112, 23.37], [6.927, 1.334, 21.975], [0.387, 1.23, 13.568], [5.176, 6.26, 23.796], [8.677, 9.066, 23.736], [8.841, 6.611, 18.322], [3.423, 9.111, 21.778], [3.252, 0.234, 17.999], [8.734, 7.905, 20.086], [3.329, 4.742, 15.905], [5.038, 6.874, 18.424], [10.45, 6.033, 14.547], [4.015, 4.791, 13.714], [10.554, 5.389, 18.135], [1.068, 7.898, 15.092], [7.131, 8.339, 15.6], [5.258, 10.384, 19.596], [4.968, 2.846, 13.105], [5.216, 1.361, 17.729], [8.568, 0.073, 14.224], [3.916, 10.147, 14.553], [1.948, 6.599, 16.295], [6.044, 3.275, 15.254], [1.458, 10.53, 19.673], [1.272, 1.46, 16.159], [1.142, 3.574, 14.69], [1.672, 1.47, 18.137], [5.217, 0.25, 15.728], [4.984, 6.435, 12.321], [6.696, 6.109, 10.925]]}, "run_times": ["melt and quench of 2 cells with the learned potential PET-MAD, 64 runs (166 atoms): 2,901 to 5,282 s each on 4 vCPUs (AMD EPYC, Intel Xeon).", "r²SCAN relaxation, 128 runs (166 atoms): 140 to 1,942 s each on 16 vCPUs (AMD EPYC, Intel Xeon).", "HSE06 single point, 4 runs (166 atoms): 425 to 568 s each on 16 vCPUs (AMD EPYC)."]}